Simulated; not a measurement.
{"fragment": "SiH3CH3", "formula": "SiCH6", "covered_by": "CO*, 4 in the cell, or 3.6 a nm²", "face": "CoSi₂(111)", "about": "Part of a network of reactions for the thermal atomic layer deposition of CoSi2 on itself. The slab was cut from the crystal at rev-vdW-DF2's lattice (a = 5.349 Å), and is 10.7 Å thick, with its lowest 50% of atoms held and Si outermost. In rev-vdW-DF2 it had the lowest surface energy of 18 endings of 9 low-index faces that aren't polar, each in its smallest cell, at chemical potentials midway between those of the film's equilibria with its two neighbouring solids. In rev-vdW-DF2's tests of this slab with Cl, CO and an adatom, a finer k-mesh than the energies' moved an energy of adsorption by up to 0.02 eV (1.6%), a wider cell (where the site was the same) by 0.01 eV (1.2%), and more held layers by 0.09 eV (7.5%), where the percentages are of those energies' mean size.", "method": "Plane-wave PAW DFT in our DFT code. rev-vdW-DF2 made the structures and vibrations, from starts that learned potentials proposed, and r²SCAN+rVV10, optB88-vdW and RPBE are single points on those structures. optB88-vdW is close kin to rev-vdW-DF2, so their agreement shows little. RPBE has no dispersion, so it binds large fragments too weakly, to the slab and to each other. A star marks what is adsorbed. Energies are electronic, with no zero-point energy unless they say so. PET-MAD ran with D3 dispersion. The slab is Co36Si72, with its lowest 54 atoms held, in a cell of 1.12 nm² by 30 Å, with a dipole correction. Its k-mesh is 2×2 shifted for structures and 3×3 shifted for energies, which are extrapolated from a Gaussian smearing of 0.2 eV. Each energy had a search for lower electronic states. rev-vdW-DF2's also tested for a magnet, and the other methods have spin only where it found one. In a bond or a structure the slab's atoms are marked (s) and the layer's (l), and z is from the slab's highest atom under the layer alone. Atoms count as bonded within 1.22 times the sum of their covalent radii plus 0.1 Å, and hollows of different stacking aren't told apart. Wavenumbers are with the slab held still, so by the reduced mass the stretch of a bond to one of its atoms is too low, by up to about half where that atom is much the lighter. The layer is held still too, so the stretch of a heavy atom's bond to one of its light atoms can be several times too low. The layer's copies are spectators, and whatever the equation names is added to them. Every structure has that same count, which stay whole on the slab but are arranged anew, and its energy is taken against the layer alone, as its own search arranged it, which needn't be the lowest way. What is added can squeeze the spectators into the rest of a small cell, which can cost more than on a wide face at this coverage. Only a metal atom that is added, bare or in a complex, may bond to spectators, and not if one of its ligands is their like. Any other bond to one counts as another species, and so as another step. Whether such a layer would form, or last at a process's temperature, isn't tested here.", "the_layer_alone_in_rev-vdW-DF2": {"copies_by_their_bonds": {"C to 1 Co": 4}}, "known_errors": ["Against 9 binding energies of H, O and small molecules on Ru, Rh and Ir, derived from measurements, the mean absolute error was 0.33 eV (29% of the mean size) in rev-vdW-DF2, 0.49 (43%) in r²SCAN+rVV10, 0.33 (29%) in optB88-vdW and 0.29 (25%) in RPBE. In rev-vdW-DF2, all of them were too strong. RPBE's error is mostly that of NH₃ and two alkanes, which it binds too weakly or not at all. In rev-vdW-DF2, 7 differences between them of over 0.2 eV (0.61 on average) were 25% off, and 100% had the right sign. So rev-vdW-DF2 missed our pass mark (0.2 eV and 25%, with differences under 50% off and 85% right in sign). Trends between faces are barely tested. No measured case had a halogen, a precursor or a large ligand, or was on Mo or a compound.", "That check is of clean faces. Among spectators only two values were checked, water's binding among O on Ru and CO's barrier to burning among O on Rh (with 0.44 of a layer, against the measured 0.5), and the mean absolute error was 0.18 eV (20% of the mean size) in rev-vdW-DF2, 0.33 (37%) in r²SCAN+rVV10, 0.18 (21%) in optB88-vdW and 0.27 (30%) in RPBE. These are too few for a pass.", "A lower arrangement may exist. A fragment that is no step's reactant has seldom had such a start.", "Of 161 random states and tops on covered faces, a search twice as long from another seed found one lower by over 0.1 eV for 29 (18%), by 1.12 eV at most, and only a higher one for 25. It found one for 1 of the 2 that had none.", "In 14 random cases with no spin in the narrower cells, VASP's r²SCAN+rVV10 gave the saddles' heights over their two ends within 0.008 eV of this program's on average (1.0% of their mean size), and 0.04 eV at worst."], "search": "The learned potential PET-MAD relaxed 56 starts, and then 32 changes to the lowest. The starts brought the free molecule down onto the layer or into a hole in it, or took its poses from the clean face, so a lower form may lie behind a barrier. Another learned potential relaxed the lowest again. DFT relaxed 4 of the proposed structures.", "reaction": "SiH3CH3(g) → SiH3CH3*", "its_energy_eV": {"covered": {"rev-vdW-DF2": -0.36, "r²SCAN+rVV10": -0.36, "optB88-vdW": -0.46, "RPBE": 0.17, "range": "0.63 eV, 187% of their mean size (0.10 eV without RPBE)", "signs": "differ, but only by RPBE's"}, "clean": {"rev-vdW-DF2": -0.28, "r²SCAN+rVV10": -0.28, "optB88-vdW": -0.35, "RPBE": 0.14}}, "rise_from_the_clean_face_eV": {"rev-vdW-DF2": -0.08, "r²SCAN+rVV10": -0.08, "optB88-vdW": -0.11, "RPBE": 0.04, "range": "0.15 eV, of values near zero (0.03 eV without RPBE)", "signs": "differ, but only by RPBE's"}, "in_rev-vdW-DF2": {"bonded": "it lies clear of the slab", "bonded_on_the_clean_face": "no bond to the slab", "bonds_to_the_slab_Å": "none, and the nearest contact is 2.93 Å", "own_bonds_Å": {"C1–H2": 1.1, "C1–H3": 1.1, "C1–H4": 1.1, "C1–Si5": 1.88, "Si5–H6": 1.5, "Si5–H7": 1.5, "Si5–H8": 1.49}, "bader_charge_e": 0.0, "bader_charges_e": {"C1": -0.72, "H2": 0.03, "H3": 0.03, "H4": -0.0, "Si5": 2.66, "H6": -0.67, "H7": -0.67, "H8": -0.66}, "work_function_eV": {"the_layer_alone": 5.38, "with_it": 5.19}, "wavenumbers_cm-1": "39 47 62 85 99 149 235 504 517 684 844 856 903 910 922 1242 1402 1408 2101 2114 2163 2934 3007 3030", "to_the_nearest_spectators_Å": ["H3–O(l) 2.92", "H2–O(l) 2.94", "Si5–O(l) 3.58"], "structure_Å": "C1 0.00 0.00 3.68; H2 0.96 0.16 4.19; H3 -0.57 -0.76 4.25; H4 0.21 -0.41 2.68; Si5 -0.97 1.60 3.57; H6 -0.19 2.65 2.83; H7 -2.25 1.40 2.83; H8 -1.29 2.13 4.93; O(l) -2.63 -2.02 2.62; O(l) 3.20 1.21 2.61; O(l) -2.53 4.68 2.62"}, "run_times": ["a search for a fragment's layers with the learned potential PET-MAD (144 atoms): 5,457 s on 16 vCPUs (AMD EPYC).", "anneals by molecular dynamics, and relaxations with a learned potential, and not DFT (116 atoms): 148 s on one shared H100.", "relaxations with a learned potential, and not DFT, 2 runs (116 to 124 atoms): 1 to 2 s each on one shared H100.", "rev-vdW-DF2 relaxation of a slab in our DFT code, 7 runs (116 to 124 atoms): 117 to 847 s each on 16 vCPUs (AMD EPYC, Intel Xeon).", "rev-vdW-DF2 single point on a slab in our DFT code, with a search for lower electronic states, 4 runs (116 to 124 atoms): 44 to 869 s each on 16 vCPUs (AMD EPYC, Intel Xeon).", "a search for a fragment's poses with the learned potential PET-MAD (116 atoms): 363 s on 16 vCPUs (AMD EPYC).", "a search for a fragment's poses among spectators with the learned potential PET-MAD (124 atoms): 989 s on 16 vCPUs (Intel Xeon).", "r²SCAN+rVV10 single point on a slab in our DFT code, with a search for lower electronic states, 2 runs (116 to 124 atoms): 255 to 807 s each on 16 vCPUs (AMD EPYC, Intel Xeon).", "optB88-vdW single point on a slab in our DFT code, with a search for lower electronic states, 2 runs (116 to 124 atoms): 90 to 160 s each on 16 vCPUs (AMD EPYC, Intel Xeon).", "RPBE single point on a slab in our DFT code, with a search for lower electronic states, 2 runs (116 to 124 atoms): 39 to 154 s each on 16 vCPUs (AMD EPYC, Intel Xeon).", "rev-vdW-DF2 force constants of an adsorbate by finite differences in our DFT code, 2 runs (124 atoms): 379 to 838 s each on 16 vCPUs (Intel Xeon)."]}